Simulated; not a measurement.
{"formula": "Ir2S3", "space_group": "Pbcn", "property": "vacancy", "of": {"defect": "S vacancy", "site": ["S", "4c", 0, 0.5452, 0.25], "charge": 0}, "method": {"name": "r²SCAN supercell, relaxed in a fixed cell", "program": "dft", "known_error": "In 25 pure metals the vacancy's energy was 0.3 eV from the measured one on average and up to 1.1 eV off, and five vacancies other than O's in compounds with a gap were 0.2 to 1.1 eV too low; no alloy or metallic compound was checked, and of magnetic compounds only two oxides, whose O vacancies were 0.3 and 0.9 eV too high."}, "notes": ["It is in a supercell of 80 atoms that repeats every 12.1 Å.", "In the compound the chemical potential of S is at most its element's, and wherever it is lower, the vacancy costs less by as much.", "Only the neutral defect was calculated, though in a crystal with a gap a charged one may cost less.", "An element's sites are numbered in the order in which the structure lists them.", "The values leave out spin–orbit coupling."], "structure": {"cell": {"a": 8.502, "b": 6.027, "c": 6.167}, "sites": [["Ir", "8d", 0.1078, 0.2493, 0.0297], ["S", "4c", 0, 0.5452, 0.25], ["S", "8d", 0.1502, 0.1093, 0.391]], "relaxed_in": "r²SCAN", "starting_structure": "a calculated one from the Materials Project"}, "values": {"formation_energy_with_its_atom_put_in_its_element_eV": 3.11, "the_same_with_no_atom_moved_eV": 3.39, "element_as": "orthorhombic S₈ (space group Fddd)", "change_of_net_moment_muB": 0.0}, "ground_state": {"method": "r²SCAN", "program": "dft", "energy_above_hull_meV_per_atom": 0, "magnetic_order": "none"}, "notes_on_the_results": {"notes": ["Of the sites that DFT relaxed, the cheapest is S1.", "Relaxing moves the nearest atoms: 4 Ir by between 0.10 Å inwards and 0.02 Å outwards.", "The crystal's gap in r²SCAN is 1.08 eV, and the vacancy leaves no level deep in it, and no free electrons or holes. Its empty levels lie down to about 0.2 eV under the conduction band, and its filled levels lie in the valence band or near it, so any electrons that it frees lie that low, which doesn't rule out a deep donor.", "A learned potential (PET-OMat) gave DFT its first guesses, and found no other low minimum by pushing the atoms around this vacancy. Also relaxed: S2, 0.46 eV higher (its largest move is Ir's 0.10 Å).", "The remaining notes are on the crystal's structure and ground state.", "At its size, the gap in r²SCAN is typically 20 to 40% too narrow, by our tests, and can be under half the real one."]}, "run_times": {"this_property": ["The learned potential PET-OMat, relaxations of a supercell with a vacancy (79 atoms, 2 defect positions): 45 s on 16 vCPUs (AMD EPYC).", "r²SCAN relaxation in a fixed cell, 3 runs (8 k-points): from 36 s (80 atoms, 4 steps) to 50 s (79 atoms, 6 steps) on 16 vCPUs (AMD EPYC), summing to 2.1 min.", "r²SCAN single point, 7 runs (79 atoms): from 30 s (8 k-points) to 83 s (8 k-points, spin-polarised) on 16 vCPUs, summing to 5.9 min.", "r²SCAN single point, 2 runs (20 atoms): 9 s (32 k-points) and 14 s (64 k-points) on 4 vCPUs (AMD EPYC).", "Together these used 2.4 vCPU-hours.", "Its runs, timed or not, include those on the perfect crystal, but not any shared ones behind its element's energy."]}}